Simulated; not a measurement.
{"formula": "MnPt5Ag2", "space_group": "I4/mmm", "property": "electric field gradients and quadrupole couplings", "method": {"name": "r²SCAN", "program": "dft", "known_error": "These runs use the DFT code's usual PAW data, as the ground state did."}, "notes": ["The gradients are for atoms at rest. Vzz is the tensor's principal value of largest size. A coupling is the size of eQVzz/h, for the isotope's tabulated quadrupole moment Q (Stone, IAEA, INDC(NDS)-0833, 2021). A site's number counts its element's sites in the structure's order.", "Spin–orbit coupling is left out, which can move the gradients at and beside Pt. In our tests it moved some heavy elements' by next to nothing, and Bi's in Bi₂Se₃ by over half.", "The gradients are those of the magnetic state, whose order, uneven filling of the orbitals or slight distortion can give a site a gradient or an asymmetry that the structure's symmetry forbids. Where it makes a site's atoms differ, the largest is given. An NQR line leaves out the hyperfine field of that order, which would split it.", "The remaining notes are on the crystal's structure and ground state.", "A non-collinear magnetic order, of which none was calculated, may be lower.", "r²SCAN can give a metal moments that are too large, or that the real one lacks, and can choose the wrong order."], "caution": "Some of these results are doubtful; see the notes after them.", "values": {"sites": {"Mn": {"Vzz_1e21_V_per_m2": -0.91, "asymmetry": 0.0, "isotope": "55Mn", "quadrupole_coupling_size_MHz": 7.24, "highest_NQR_line_MHz": 2.17}, "Pt1": {"Vzz_1e21_V_per_m2": -3.08, "asymmetry": 0.0, "Vzz_axis": "along c"}, "Pt2": {"Vzz_1e21_V_per_m2": 3.66, "asymmetry": 0.68, "Vzz_axis": "along c"}, "Ag": {"Vzz_1e21_V_per_m2": -2.19, "asymmetry": 0.0}}}, "structure": {"cell": {"a": 3.946, "c": 16.026}, "sites": [["Mn", "2a", 0, 0, 0], ["Pt", "2b", 0, 0, 0.5], ["Pt", "8g", 0, 0.5, 0.1187], ["Ag", "4e", 0, 0, 0.2507]], "relaxed_in": "r²SCAN", "starting_structure": "a calculated one from the Alexandria database"}, "ground_state": {"method": "r²SCAN", "program": "dft", "energy_above_hull_meV_per_atom": 52, "magnetic_order": "ferromagnetic", "kind_of_order_is_decided_in_this_method": false}, "notes_on_the_results": {"notes": ["By Löwdin's projections in the DFT code, Pt1's d orbitals hold 8.98 electrons, and dxy + dx²−y² − (dxz + dyz)/2 − dz² is +0.11, with z along the axis of Vzz; Pt2's d orbitals hold 9.10 electrons, and dxy + dx²−y² − (dxz + dyz)/2 − dz² is −0.09, with z along the axis of Vzz. These counts move charge from anions to cations, so they compare only between sites with like neighbours, and to about 0.03 electron. A positive imbalance makes Vzz more positive, but uneven p orbitals, which aren't counted, often outweigh it.", "The gradient at Pt1 and Pt2 is what is left of large parts that cancel.", "At Mn and Ag, a coarser mesh of k-points may change the gradient by up to a quarter, or by 0.04 × 10²¹ V/m² where it is small.", "We haven't compared a gradient at Pt1 and Pt2 with measurement, so the known error doesn't cover it.", "The remaining notes are on the crystal's structure and ground state.", "The magnetic order is undecided, since the lowest states are too close to rank with confidence."]}, "run_times": {"this_property": ["r²SCAN single point with electric field gradients (8 atoms, 3,087 k-points, spin-polarised): 49 s on 16 vCPUs (Intel Xeon).", "r²SCAN single point with electric field gradients on a coarser k-mesh as a check (8 atoms, 1,600 k-points, spin-polarised): 2.3 min on 4 vCPUs (Intel Xeon).", "r²SCAN single point (8 atoms, 1,152 k-points, spin-polarised): 73 s on 16 vCPUs (Intel Xeon).", "Together these used 42 vCPU-minutes."]}}